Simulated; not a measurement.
{"formula": "SbO(AsO4)", "space_group": "P2_12_12_1", "property": "phonon spectrum", "method": {"name": "harmonic phonons by finite displacements in r²SCAN", "program": "The DFT code for the forces and phonopy 4.13 for the interpolation, with our own scripts for the force constants and sums", "known_error": "In our tests of r²SCAN on insulators without moments, the highest optical frequency at Γ, without any longitudinal shift, was typically 1.3% from the measured one (91 crystals) and the entropy at 298 K 1.2% (62), with nine in ten within about 6 and 4%, but one soft polar mode was 30% too low."}, "notes": ["The force constants are from frozen waves at 8 distinct wavevectors, on a superlattice that is at least 9 Å across.", "The LO–TO splitting is from Born charges and ε∞ found by perturbation theory with r²SCAN.", "The optical frequencies at Γ are without the shift of the longitudinal modes.", "On a superlattice under 10 Å across the displacements may be off by 5% or more, since it has few of the long waves on which they rest.", "The sums over the modes are given whether or not the crystal survives to each temperature, and leave out anharmonicity and thermal expansion.", "An instability between the calculated wavevectors could be missed, as could a weak one to a uniform strain.", "The Debye temperature is that of a Debye spectrum with the same mean frequency, and can lie far from the usual one, which rests on the sound waves.", "The dispersion's lines are in the reciprocal axes of the conventional cell, and run from Γ up to the wave that doubles the primitive cell. A point with * is interpolated, which is least sure for the lowest branches, and can make a real mode imaginary. At ζ = 0 the longitudinal modes have their shift for that direction. On a superlattice under 10 Å across, a low mode with * can be off by half or more, as one was in our test of HfVGe.", "Wavevectors q are in the reciprocal axes of the conventional cell.", "The values leave out spin–orbit coupling.", "The remaining notes are on the crystal's structure and ground state.", "The gap in r²SCAN is typically 20 to 30% too narrow, by our tests."], "caution": "The crystal's structure or ground state is in some doubt; see the notes after the results.", "values": {"has_imaginary_modes": false, "highest_frequency_cm-1": 959, "optical_frequencies_at_gamma_cm-1": [34, 96, 101, 108, 115, 120, 126, 140, 147, 155, 164, 168, 171, 173, 176, 183, 193, 202, 202, 207, 217, 219, 225, 235, 240, 244, 245, 265, 292, 298, 304, 315, 315, 318, 320, 320, 330, 331, 348, 350, 355, 396, 402, 408, 416, 438, 441, 449, 449, 456, 468, 474, 483, 499, 507, 508, 510, 536, 539, 546, 580, 738, 738, 771, 772, 780, 799, 806, 808, 816, 837, 838, 846, 857, 875, 888, 899, 922, 930, 934, 955], "highest_longitudinal_frequency_at_gamma_cm-1": 959, "frequencies_at_zone_boundary_cm-1": {"q = (0, 1/2, 1/2)": [53, 53, 64, 64, 91, 91, 101, 101, 120, 120, 123, 123, 162, 162, 174, 174, 186, 186, 189, 189, 196, 196, 211, 211, 219, 219, 246, 246, 247, 247, 287, 287, 305, 305, 305, 305, 318, 318, 328, 328, 344, 344, 348, 348, 403, 403, 408, 408, 440, 440, 449, 449, 470, 470, 477, 477, 504, 504, 509, 509, 555, 555, 561, 561, 738, 738, 771, 771, 802, 802, 810, 810, 841, 841, 850, 850, 873, 873, 902, 902, 931, 931, 946, 946], "q = (0, 1/2, 0)": [55, 55, 66, 66, 77, 77, 109, 109, 116, 116, 122, 122, 160, 160, 174, 174, 180, 180, 191, 191, 204, 204, 210, 210, 229, 229, 236, 236, 252, 252, 286, 286, 298, 298, 311, 311, 319, 319, 329, 329, 339, 339, 354, 354, 398, 398, 411, 411, 436, 436, 454, 454, 464, 464, 488, 488, 504, 504, 510, 510, 540, 540, 574, 574, 738, 738, 773, 773, 791, 791, 808, 808, 843, 843, 847, 847, 880, 880, 899, 899, 930, 930, 949, 949], "q = (0, 0, 1/2)": [56, 56, 63, 63, 92, 92, 96, 96, 118, 118, 130, 130, 161, 161, 173, 173, 176, 176, 187, 187, 199, 199, 219, 219, 223, 223, 232, 232, 258, 258, 295, 295, 302, 302, 310, 310, 319, 319, 325, 325, 342, 342, 353, 353, 404, 404, 409, 409, 435, 435, 455, 455, 467, 467, 482, 482, 500, 500, 513, 513, 536, 536, 571, 571, 738, 738, 772, 772, 796, 796, 807, 807, 842, 842, 850, 850, 878, 878, 905, 905, 926, 926, 950, 950], "q = (1/2, 1/2, 1/2)": [79, 79, 79, 79, 112, 112, 112, 112, 140, 140, 140, 140, 176, 176, 176, 176, 192, 192, 192, 192, 208, 208, 208, 208, 228, 228, 228, 228, 262, 262, 262, 262, 285, 285, 285, 285, 330, 330, 330, 330, 350, 350, 350, 350, 413, 413, 413, 413, 450, 450, 450, 450, 476, 476, 476, 476, 492, 492, 492, 492, 554, 554, 554, 554, 766, 766, 766, 766, 807, 807, 807, 807, 816, 816, 816, 816, 902, 902, 902, 902, 945, 945, 945, 945], "q = (1/2, 1/2, 0)": [89, 89, 94, 94, 106, 106, 115, 115, 123, 123, 152, 152, 161, 161, 179, 179, 184, 184, 191, 191, 210, 210, 211, 211, 224, 224, 236, 236, 261, 261, 262, 262, 288, 288, 290, 290, 326, 326, 333, 333, 346, 346, 351, 351, 411, 411, 413, 413, 445, 445, 454, 454, 473, 473, 481, 481, 489, 489, 492, 492, 553, 553, 554, 554, 762, 762, 776, 776, 798, 798, 801, 801, 821, 821, 821, 821, 901, 901, 902, 902, 943, 943, 947, 947], "q = (1/2, 0, 1/2)": [90, 90, 94, 94, 103, 103, 112, 112, 124, 124, 146, 146, 172, 172, 176, 176, 182, 182, 193, 193, 206, 206, 212, 212, 224, 224, 230, 230, 262, 262, 271, 271, 281, 281, 300, 300, 316, 316, 327, 327, 352, 352, 353, 353, 416, 416, 418, 418, 439, 439, 454, 454, 476, 476, 480, 480, 487, 487, 493, 493, 549, 549, 557, 557, 762, 762, 775, 775, 800, 800, 800, 800, 819, 819, 824, 824, 900, 900, 903, 903, 944, 944, 945, 945], "q = (1/2, 0, 0)": [94, 94, 102, 102, 103, 103, 108, 108, 121, 121, 148, 148, 167, 167, 176, 176, 182, 182, 196, 196, 205, 205, 218, 218, 224, 224, 230, 230, 260, 260, 270, 270, 285, 285, 301, 301, 313, 313, 328, 328, 353, 353, 355, 355, 413, 413, 418, 418, 440, 440, 459, 459, 464, 464, 481, 481, 488, 488, 496, 496, 548, 548, 558, 558, 759, 759, 779, 779, 797, 797, 803, 803, 816, 816, 825, 825, 900, 900, 903, 903, 943, 943, 948, 948]}, "dispersion_cm-1": {"(ζ, 0, 0)": {"ζ = 0": [0, 0, 0, 34, 96, 101, 109, 115, 120, 126, 140, 148, 155, 164, 168, 171, 173, 176, 183, 195, 202, 203, 207, 217, 219, 235, 239, 240, 244, 259, 265, 298, 304, 306, 315, 318, 320, 320, 330, 331, 339, 350, 355, 362, 396, 402, 414, 416, 441, 449, 449, 450, 456, 469, 474, 483, 499, 507, 508, 510, 536, 539, 546, 583, 738, 739, 771, 772, 780, 799, 808, 816, 834, 837, 839, 846, 874, 888, 899, 922, 930, 934, 945, 959], "ζ = 1/4*": [58, 63, 68, 94, 99, 101, 111, 118, 130, 143, 144, 147, 149, 153, 161, 167, 178, 183, 185, 195, 202, 202, 209, 218, 220, 225, 236, 251, 253, 258, 275, 284, 290, 294, 307, 308, 313, 319, 325, 333, 344, 352, 356, 359, 404, 407, 416, 420, 432, 443, 448, 456, 469, 471, 475, 489, 491, 497, 500, 501, 540, 548, 549, 573, 745, 758, 768, 773, 792, 797, 807, 810, 821, 825, 830, 840, 892, 893, 899, 915, 935, 938, 946, 954], "ζ = 1/2": [94, 94, 102, 102, 103, 103, 108, 108, 121, 121, 148, 148, 167, 167, 176, 176, 182, 182, 196, 196, 205, 205, 218, 218, 224, 224, 230, 230, 260, 260, 270, 270, 285, 285, 301, 301, 313, 313, 328, 328, 353, 353, 355, 355, 413, 413, 418, 418, 440, 440, 459, 459, 464, 464, 481, 481, 488, 488, 496, 496, 548, 548, 558, 558, 759, 759, 779, 779, 797, 797, 803, 803, 816, 816, 825, 825, 900, 900, 903, 903, 943, 943, 948, 948]}, "(0, ζ, 0)": {"ζ = 0": [0, 0, 0, 34, 96, 101, 109, 115, 120, 127, 142, 147, 156, 164, 171, 173, 173, 176, 183, 193, 202, 202, 207, 219, 225, 228, 235, 244, 244, 245, 265, 292, 300, 315, 315, 315, 318, 320, 320, 330, 331, 348, 350, 360, 396, 402, 408, 417, 438, 441, 449, 456, 457, 468, 483, 483, 499, 507, 510, 511, 539, 546, 565, 580, 738, 738, 772, 772, 780, 799, 806, 816, 834, 839, 846, 857, 875, 886, 888, 911, 922, 934, 943, 955], "ζ = 1/4*": [32, 36, 38, 49, 93, 95, 107, 110, 116, 124, 134, 134, 153, 165, 172, 173, 176, 182, 189, 194, 197, 205, 207, 215, 228, 228, 235, 240, 248, 248, 272, 293, 297, 308, 313, 314, 317, 320, 327, 330, 333, 345, 351, 358, 397, 401, 409, 414, 436, 438, 451, 455, 460, 466, 485, 487, 500, 506, 510, 511, 538, 544, 568, 578, 738, 738, 772, 772, 784, 797, 806, 812, 839, 840, 846, 854, 876, 884, 892, 907, 925, 933, 945, 953], "ζ = 1/2": [55, 55, 66, 66, 77, 77, 109, 109, 116, 116, 122, 122, 160, 160, 174, 174, 180, 180, 191, 191, 204, 204, 210, 210, 229, 229, 236, 236, 252, 252, 286, 286, 298, 298, 311, 311, 319, 319, 329, 329, 339, 339, 354, 354, 398, 398, 411, 411, 436, 436, 454, 454, 464, 464, 488, 488, 504, 504, 510, 510, 540, 540, 574, 574, 738, 738, 773, 773, 791, 791, 808, 808, 843, 843, 847, 847, 880, 880, 899, 899, 930, 930, 949, 949]}, "(0, 0, ζ)": {"ζ = 0": [0, 0, 0, 34, 96, 101, 109, 115, 120, 126, 140, 147, 155, 168, 171, 171, 173, 176, 183, 193, 202, 203, 207, 217, 219, 225, 240, 244, 244, 245, 292, 296, 298, 304, 315, 316, 318, 320, 320, 331, 338, 348, 351, 355, 396, 404, 408, 416, 438, 441, 449, 456, 462, 468, 474, 489, 499, 507, 508, 514, 536, 539, 559, 580, 738, 738, 771, 772, 780, 806, 808, 816, 837, 838, 846, 857, 875, 881, 899, 912, 922, 930, 943, 955], "ζ = 1/4*": [31, 34, 42, 55, 87, 98, 101, 118, 120, 124, 128, 141, 158, 162, 169, 174, 175, 179, 186, 193, 199, 199, 209, 221, 222, 226, 230, 238, 251, 255, 293, 295, 300, 304, 311, 317, 318, 319, 321, 329, 339, 345, 351, 355, 399, 405, 407, 414, 436, 438, 452, 456, 465, 468, 477, 487, 499, 504, 511, 514, 536, 537, 563, 577, 738, 738, 772, 772, 786, 804, 806, 812, 839, 842, 846, 855, 876, 880, 901, 909, 923, 929, 945, 954], "ζ = 1/2": [56, 56, 63, 63, 92, 92, 96, 96, 118, 118, 130, 130, 161, 161, 173, 173, 176, 176, 187, 187, 199, 199, 219, 219, 223, 223, 232, 232, 258, 258, 295, 295, 302, 302, 310, 310, 319, 319, 325, 325, 342, 342, 353, 353, 404, 404, 409, 409, 435, 435, 455, 455, 467, 467, 482, 482, 500, 500, 513, 513, 536, 536, 571, 571, 738, 738, 772, 772, 796, 796, 807, 807, 842, 842, 850, 850, 878, 878, 905, 905, 926, 926, 950, 950]}}, "density_of_states": {"bin_width_cm-1": 50, "percent_of_modes": [1, 5, 8, 10, 9, 7, 9, 3, 7, 10, 3, 3, 0, 0, 1, 6, 8, 3, 7, 0]}, "mean_frequency_cm-1": 427, "mean_frequency_by_element_cm-1": {"Sb": 242, "As": 333, "O": 482}, "debye_temperature_of_the_mean_frequency_K": 818, "widest_gap_cm-1": 155, "branch_groups": [{"branches": 44, "range_cm-1": [0, 362], "kinetic_energy_percent": {"O": 59, "Sb": 22, "As": 19}}, {"branches": 4, "range_cm-1": [396, 420], "kinetic_energy_percent": {"O": 81, "As": 11}}, {"branches": 12, "range_cm-1": [431, 514], "kinetic_energy_percent": {"O": 84, "Sb": 11}}, {"branches": 4, "range_cm-1": [536, 583], "kinetic_energy_percent": {"O": 75, "As": 17}}, {"branches": 12, "range_cm-1": [738, 857], "kinetic_energy_percent": {"O": 88, "As": 11}}, {"branches": 8, "range_cm-1": [872, 959], "kinetic_energy_percent": {"O": 92}}], "zero_point_energy_meV_per_atom": 79.3, "vibrational_free_energy_meV_per_atom": {"50 K": 79, "100 K": 78, "200 K": 70, "298 K": 55, "600 K": -23, "1000 K": -181}, "vibrational_entropy_J_per_K_mol_atoms": {"50 K": 1.1, "100 K": 4.2, "200 K": 11.3, "298 K": 17.5, "600 K": 31.6, "1000 K": 43.4}, "isochoric_heat_capacity_J_per_K_mol_atoms": {"50 K": 2.5, "100 K": 7.0, "200 K": 13.6, "298 K": 17.5, "600 K": 22.3, "1000 K": 23.9}, "isochoric_specific_heat_at_298_K_J_per_g_K": 0.442, "mean_on_site_force_constant_N_per_m": {"Sb": 604, "As": 767, "O": 287}, "rms_displacement_along_one_axis_at_298_K_Å": {"Sb": 0.064, "As": 0.071, "O": 0.095}, "rms_displacement_along_one_axis_at_0_K_Å": {"Sb": 0.03, "As": 0.035, "O": 0.058}, "rms_displacement_by_axis_at_298_K_Å": {"Sb": {"a": 0.059, "b": 0.068, "c": 0.066}, "As": {"a": 0.065, "b": 0.074, "c": 0.072}, "O": {"a": 0.096, "b": 0.09, "c": 0.099}}}, "structure": {"cell": {"a": 4.923, "b": 8.789, "c": 9.215}, "sites": [["Sb", "4a", 0.1171, 0.152, 0.3972], ["As", "4a", 0.1069, 0.5291, 0.7879], ["O", "4a", 0.0503, 0.5011, 0.9675], ["O", "4a", 0.0797, 0.8243, 0.0283], ["O", "4a", 0.1778, 0.6123, 0.2454], ["O", "4a", 0.1869, 0.0201, 0.8061], ["O", "4a", 0.2226, 0.706, 0.7494]], "relaxed_in": "r²SCAN", "starting_structure": "a calculated one from the Materials Project"}, "ground_state": {"method": "r²SCAN", "program": "dft", "energy_above_hull_meV_per_atom": 0, "magnetic_order": "none"}, "notes_on_the_results": {"notes": ["The zone's boundary is listed only where a wave doubles the cell. The softest mode there has 52% of its kinetic energy on Sb, 27% on O and 21% on As.", "The remaining notes are on the crystal's structure and ground state.", "Only estimates put some other structures of this formula higher, so one may still be lower. They rest partly on a stored DFT result in the DFT code's r²SCAN+rVV10, shifted by a fit to the scale of the DFT code's r²SCAN, and partly on a structure that a learned potential relaxed, and DFT didn't."]}, "run_times": {"this_property": ["r²SCAN single point (28 atoms, 64 k-points): 63 s on 4 vCPUs (AMD EPYC).", "r²SCAN single point, 190 runs: from 14 s (28 atoms, 64 k-points) to 1.9 min (56 atoms, 32 k-points) on 16 vCPUs, summing to 2.0 h.", "r²SCAN DFPT permittivity and Born charges with their ground state (28 atoms, 54 k-points, further k-points of its own for the field's response): 41 s on 16 vCPUs (AMD EPYC).", "phonopy, phonon spectrum and thermal properties from given force constants (28 atoms): 5 s on 4 vCPUs (AMD EPYC).", "phonopy, phonon density of states from given force constants (28 atoms): 2 s on 4 vCPUs (AMD EPYC).", "phonopy, phonon dispersion from given force constants (28 atoms): 2 s on 4 vCPUs (AMD EPYC).", "Together these used 33 vCPU-hours."]}}